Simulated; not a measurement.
{"material": "amorphous SiO₂/largely crystalline HfO₂ with an oxide layer of 50% Cs and 50% Gd", "family": "dipole layers between amorphous silica and largely crystalline hafnia", "design": {"dopant": "Gd", "codopant": "Cs", "share": 50}, "added_cations_1e14_per_cm2": {"Cs": 3.63, "Gd": 3.63}, "method": "Learned potentials made this structure. NEP89 quenched the two films, and PET-MAD relaxed them, and then, with every mass set to 25 u, melted the middle of the stack at 5000 K, held it at 3200 K for 4.5 ps, cooled it to 1400 K in 9 ps and then to 100 K, and relaxed it. r²SCAN in VASP at 420 eV (PAW, Γ point, dipole correction) then relaxed it for up to 12 steps, towards 0.12 eV/Å. Atoms tagged 0 stayed where the potentials put them, and those tagged 2 moved as one body. A threshold shift is the vacuum step of a blank, which is the same stack with a layer of HfO₂, less this stack's. The learned potential is poor for open 4f shells, so it melted Y in place of Gd, and only the DFT relaxation tells the two apart. There Gd is trivalent, with its 4f electrons held in the core, so their levels are left out of the gap. Our DFT code has no PAW file of Eu, Gd or Yb with 4f in the core, so VASP calculated these cells. The undoped ones are our DFT code's.", "check_against_measurements": "This method missed its check: for six elements, differences between mean shifts were 0.32 V off, where 0.25 was allowed and predicting no change gives 0.44. That supports a large change's direction, and not its size. The other quantities are unchecked. No measured shift was compared for Cs. Measured with Gd alone, in other stacks: about −0.35 V from a cap of unknown dose, though +0.11 V without the gate's silicon overlayer (Caraveo-Frescas et al., Applied Physics Letters, 2012).", "limits": "There is no silicon channel, gate metal or fixed charge, and the layer was put at the interface by hand. The potentials have no explicit long-range electrostatics. PET-MAD's energies favour large dipoles more than r²SCAN's do, so it probably exaggerates differences between layers. The slab's free faces can set its gap. The melt's height is fixed by an assumed volume for each oxide, which the added thickness mostly repeats.", "note": "This is one small glass. Its step scatters from glass to glass by 0.6 to 1.2 V, depending on the layer, so only the mean of many is a prediction. A state's shares are of its weight inside VASP's PAW spheres, and another division would give other shares.", "zero_of_the_shifts": "The blank only adds HfO₂ to HfO₂, which should shift nothing, yet its vacuum step lies 0.26 ± 0.05 V from that of the stack with no layer, for an unknown cause. So the zero of these shifts is unsure by about that much, and those from the blank were mostly more negative than the measured ones.", "threshold_shift_of_all_cells_V": {"mean": -1.103, "standard_error": 0.09, "cells": 126, "mean_from_the_stack_with_no_layer": -0.842}, "r2SCAN": {"vacuum_step_hafnia_less_silica_eV": -1.189, "slab_gap_eV": 4.108, "highest_filled_state_shares": {"Si": 0.0, "O": 0.95, "Hf": 0.02, "Cs": 0.0, "Gd": 0.03}, "lowest_empty_state_shares": {"Si": 0.0, "O": 0.15, "Hf": 0.81, "Cs": 0.02, "Gd": 0.02}, "threshold_shift_V": -0.594, "largest_force_left_eV_per_angstrom": 0.2, "dopants": {"Cs": {"effective_coordination_number": 7.09, "oxygen_bond_angstrom": 3.191, "share_of_its_oxygens_on_Si": 0.7, "share_of_its_oxygens_on_Hf": 0.44}, "Gd": {"effective_coordination_number": 5.18, "oxygen_bond_angstrom": 2.269, "share_of_its_oxygens_on_Si": 0.45, "share_of_its_oxygens_on_Hf": 0.7}}, "Si_O_Si_bridges": 42, "oxygens_on_one_Si": 12, "O_O_bonds": 0}, "structure_from_the_learned_potentials": {"cell_angstrom": [10.5, 10.5, 30.0], "elements": "Si Si Si O O Si O Si O O O O O Si O Si O Si O O O Si O O Si O O O O O Si Si Si O Si Si O Si O O O O Si O Si O O O O O Si Si O O O Si Si O O O Si O O Si O O O O O O O O O O Hf O Hf Hf Hf O O Hf O O O O O O Hf Hf O Hf Hf O O Hf Hf O O Hf Hf Hf O O O Hf O Hf O Hf Hf O O O O O Hf O O Hf O O O O O O O O O O Hf O O O O O Hf O O Hf O O O Hf O O Cs Cs O O Cs O Gd Cs O Gd O O Gd Gd", "tags": "0111111110000101010111011111001000110011111001111100000000010000100101112111222211211221122121221212212121112212111211221111212112112221212222211111111111111111", "positions_angstrom": [[6.223, 4.49, 6.653], [6.408, 4.212, 9.78], [8.698, 2.498, 10.867], [0.094, 5.853, 11.72], [9.423, 7.291, 16.582], [1.341, 5.74, 10.728], [1.024, 4.994, 9.318], [1.811, 10.302, 16.788], [3.215, 2.314, 15.164], [4.187, 0.811, 6.003], [7.568, 8.087, 6.104], [6.368, 3.982, 8.181], [7.666, 4.291, 5.905], [6.56, 9.141, 11.983], [9.73, 7.758, 7.585], [3.746, 10.374, 11.714], [4.166, 2.169, 8.197], [9.908, 2.035, 13.87], [9.373, 4.705, 7.84], [9.112, 2.21, 12.406], [9.721, 3.296, 14.945], [2.434, 1.215, 14.267], [4.89, 8.663, 6.458], [0.646, 9.179, 16.792], [9.63, 8.749, 17.215], [7.111, 5.672, 9.902], [6.97, 7.807, 11.103], [6.92, 10.352, 10.966], [3.679, 10.112, 8.296], [10.27, 10.38, 7.313], [7.491, 0.122, 9.468], [9.988, 9.17, 8.327], [6.169, 7.696, 6.913], [6.127, 0.39, 8.478], [6.218, 7.022, 9.897], [4.279, 5.424, 11.348], [9.416, 6.224, 5.556], [9.2, 7.764, 6.051], [9.822, 3.43, 10.244], [2.685, 5.075, 11.394], [4.934, 9.348, 12.23], [10.462, 8.686, 11.483], [1.256, 8.684, 10.534], [8.571, 9.499, 9.004], [10.389, 3.931, 8.852], [4.696, 6.703, 10.323], [8.498, 1.361, 9.732], [7.258, 3.249, 10.777], [1.928, 7.228, 10.435], [9.248, 0.82, 14.668], [9.216, 4.729, 6.209], [3.746, 9.859, 6.676], [6.428, 7.874, 8.537], [5.076, 3.48, 6.048], [2.205, 9.547, 6.136], [0.645, 10.102, 5.98], [0.906, 2.618, 6.31], [0.977, 9.071, 8.947], [0.717, 1.18, 5.508], [4.956, 4.175, 10.484], [3.995, 2.358, 6.577], [5.842, 6.102, 6.615], [2.51, 2.918, 6.184], [4.596, 0.791, 8.959], [4.348, 0.849, 10.552], [0.59, 2.769, 7.93], [10.373, 3.712, 5.634], [3.405, 0.793, 13.006], [10.183, 8.895, 5.285], [7.449, 8.879, 13.254], [8.946, 6.06, 14.187], [4.845, 5.612, 12.812], [9.704, 4.802, 22.893], [1.026, 1.766, 13.653], [6.281, 2.31, 20.642], [0.968, 6.15, 21.059], [0.955, 0.667, 23.186], [6.204, 8.576, 24.283], [2.7, 3.329, 24.285], [6.204, 10.049, 22.894], [1.025, 8.672, 20.567], [9.611, 2.186, 20.503], [6.204, 2.077, 22.7], [4.415, 0.854, 20.951], [0.928, 4.876, 16.715], [4.452, 2.032, 24.658], [0.954, 2.037, 24.658], [4.268, 8.715, 20.494], [4.5, 10.184, 19.145], [9.704, 3.331, 24.286], [2.705, 10.052, 22.9], [8.083, 4.904, 19.323], [6.201, 3.328, 24.285], [8.448, 9.897, 17.014], [0.954, 7.285, 24.659], [9.707, 8.58, 24.287], [5.456, 2.516, 17.574], [2.704, 2.08, 22.7], [7.853, 6.175, 21.044], [4.454, 0.666, 23.185], [4.452, 5.914, 23.179], [7.91, 10.1, 19.212], [6.207, 7.326, 22.696], [4.493, 6.199, 21.077], [7.95, 2.033, 24.657], [9.746, 7.675, 20.599], [6.309, 3.61, 18.958], [4.417, 5.012, 19.342], [7.955, 7.283, 24.652], [0.953, 5.919, 23.183], [6.198, 7.527, 20.52], [0.95, 4.48, 24.712], [6.158, 6.132, 19.048], [9.054, 1.279, 18.814], [4.315, 4.163, 17.34], [4.452, 4.474, 24.706], [9.59, 5.318, 15.888], [2.406, 3.766, 19.281], [9.71, 2.082, 22.702], [2.705, 8.578, 24.285], [8.329, 4.591, 17.229], [6.159, 9.0, 18.851], [3.087, 9.796, 17.716], [6.198, 1.01, 18.937], [7.952, 4.475, 24.708], [9.548, 8.874, 18.867], [9.706, 10.052, 22.899], [7.916, 8.713, 20.747], [7.888, 0.862, 21.027], [6.203, 4.799, 22.893], [2.604, 7.545, 20.665], [9.509, 6.353, 19.132], [4.455, 7.281, 24.652], [2.703, 7.329, 22.698], [9.714, 7.331, 22.699], [4.53, 3.486, 20.767], [7.953, 5.914, 23.181], [2.92, 6.41, 19.006], [2.701, 4.802, 22.897], [7.954, 0.664, 23.185], [4.456, 9.722, 24.71], [7.952, 9.724, 24.711], [0.956, 9.728, 24.715], [2.878, 2.243, 20.493], [2.323, 10.348, 15.193], [6.739, 2.034, 16.23], [2.27, 7.276, 13.828], [5.788, 2.771, 13.304], [9.943, 3.802, 19.433], [7.918, 3.442, 20.841], [6.077, 6.002, 15.427], [2.438, 9.626, 11.193], [2.281, 3.131, 16.964], [5.971, 9.784, 15.46], [1.15, 1.262, 17.093], [0.914, 5.348, 18.93], [1.018, 1.463, 20.868], [3.753, 1.664, 18.538], [9.047, 7.239, 12.391], [8.923, 1.706, 16.584]]}, "structure_after_r2SCAN": {"cell_angstrom": [10.5, 10.5, 30.0], "elements": "Si Si Si O O Si O Si O O O O O Si O Si O Si O O O Si O O Si O O O O O Si Si Si O Si Si O Si O O O O Si O Si O O O O O Si Si O O O Si Si O O O Si O O Si O O O O O O O O O O Hf O Hf Hf Hf O O Hf O O O O O O Hf Hf O Hf Hf O O Hf Hf O O Hf Hf Hf O O O Hf O Hf O Hf Hf O O O O O Hf O O Hf O O O O O O O O O O Hf O O O O O Hf O O Hf O O O Hf O O Cs Cs O O Cs O Gd Cs O Gd O O Gd Gd", "tags": "0111111110000101010111011111001000110011111001111100000000010000100101112111222211211221122121221212212121112212111211221111212112112221212222211111111111111111", "positions_angstrom": [[6.223, 4.49, 6.653], [6.389, 4.214, 9.776], [8.684, 2.477, 10.794], [0.071, 5.814, 11.736], [8.882, 7.234, 16.195], [1.305, 5.734, 10.722], [0.999, 5.023, 9.294], [1.319, 10.192, 16.532], [3.228, 2.036, 15.292], [4.187, 0.811, 6.003], [7.568, 8.087, 6.104], [6.368, 3.982, 8.181], [7.666, 4.291, 5.905], [6.507, 9.198, 11.963], [9.73, 7.758, 7.585], [3.682, 10.394, 11.681], [4.166, 2.169, 8.197], [9.84, 1.988, 13.78], [9.373, 4.705, 7.84], [9.133, 2.119, 12.292], [9.454, 3.248, 14.782], [2.35, 1.134, 14.24], [4.89, 8.663, 6.458], [0.126, 9.1, 16.431], [9.089, 8.697, 16.828], [7.071, 5.688, 9.955], [6.844, 7.862, 11.066], [6.93, 10.401, 10.954], [3.679, 10.112, 8.296], [10.27, 10.38, 7.313], [7.491, 0.128, 9.442], [9.988, 9.17, 8.327], [6.169, 7.696, 6.913], [6.127, 0.39, 8.478], [6.148, 7.025, 9.876], [4.217, 5.422, 11.293], [9.416, 6.224, 5.556], [9.2, 7.764, 6.051], [9.809, 3.441, 10.233], [2.64, 5.032, 11.35], [4.882, 9.395, 12.187], [10.384, 8.689, 11.42], [1.216, 8.683, 10.534], [8.571, 9.499, 9.004], [10.389, 3.931, 8.852], [4.621, 6.674, 10.233], [8.49, 1.384, 9.624], [7.246, 3.231, 10.734], [1.891, 7.227, 10.475], [9.21, 0.732, 14.516], [9.216, 4.729, 6.209], [3.746, 9.859, 6.676], [6.428, 7.874, 8.537], [5.076, 3.48, 6.048], [2.205, 9.547, 6.136], [0.645, 10.102, 5.98], [0.906, 2.618, 6.31], [0.977, 9.071, 8.947], [0.717, 1.18, 5.508], [4.931, 4.166, 10.464], [3.995, 2.358, 6.577], [5.842, 6.102, 6.615], [2.51, 2.918, 6.184], [4.596, 0.791, 8.959], [4.312, 0.872, 10.542], [0.59, 2.769, 7.93], [10.373, 3.712, 5.634], [3.324, 0.808, 12.974], [10.183, 8.895, 5.285], [7.365, 8.896, 13.241], [8.506, 5.852, 13.842], [4.768, 5.651, 12.753], [9.171, 4.797, 22.481], [1.013, 1.93, 13.738], [5.728, 2.257, 20.208], [0.445, 6.149, 20.675], [0.422, 0.662, 22.774], [5.671, 8.571, 23.871], [2.167, 3.324, 23.873], [5.671, 10.044, 22.481], [0.507, 8.618, 20.108], [9.084, 2.14, 20.122], [5.67, 2.072, 22.288], [3.914, 0.829, 20.585], [0.499, 4.969, 16.32], [3.919, 2.027, 24.246], [0.42, 2.032, 24.246], [3.758, 8.682, 20.177], [3.989, 10.132, 18.836], [9.17, 3.326, 23.873], [2.172, 10.047, 22.487], [7.525, 4.83, 18.938], [5.667, 3.323, 23.872], [7.902, 9.84, 16.647], [0.42, 7.28, 24.246], [9.174, 8.575, 23.875], [4.825, 2.412, 17.097], [2.171, 2.075, 22.288], [7.3, 6.123, 20.659], [3.92, 0.66, 22.772], [3.918, 5.909, 22.766], [7.375, 10.033, 18.849], [5.674, 7.321, 22.284], [3.979, 6.163, 20.678], [7.416, 2.028, 24.244], [9.226, 7.64, 20.203], [5.719, 3.518, 18.526], [3.91, 4.94, 18.962], [7.421, 7.278, 24.24], [0.42, 5.914, 22.77], [5.683, 7.466, 20.14], [0.416, 4.474, 24.299], [5.651, 6.056, 18.667], [8.594, 1.156, 18.484], [3.765, 4.144, 16.994], [3.919, 4.469, 24.294], [9.131, 5.251, 15.57], [1.864, 3.72, 18.914], [9.176, 2.077, 22.289], [2.171, 8.573, 23.873], [7.866, 4.481, 16.881], [5.628, 8.924, 18.516], [2.539, 9.651, 17.505], [5.659, 0.932, 18.5], [7.419, 4.47, 24.295], [8.996, 8.798, 18.477], [9.173, 10.047, 22.486], [7.403, 8.665, 20.372], [7.331, 0.829, 20.624], [5.67, 4.794, 22.481], [2.104, 7.524, 20.258], [8.931, 6.292, 18.774], [3.922, 7.276, 24.24], [2.169, 7.324, 22.286], [9.181, 7.326, 22.287], [3.995, 3.442, 20.389], [7.419, 5.909, 22.768], [2.438, 6.368, 18.628], [2.167, 4.797, 22.484], [7.42, 0.659, 22.773], [3.922, 9.717, 24.298], [7.419, 9.719, 24.298], [0.423, 9.723, 24.303], [2.355, 2.205, 20.113], [2.005, 10.224, 14.994], [6.263, 1.979, 15.902], [1.961, 7.025, 13.964], [5.718, 2.829, 13.166], [9.439, 3.728, 19.04], [7.373, 3.384, 20.403], [5.722, 6.124, 15.398], [2.375, 9.648, 11.182], [1.727, 3.103, 16.652], [5.411, 9.72, 15.23], [0.706, 1.166, 16.811], [0.387, 5.356, 18.554], [0.49, 1.432, 20.499], [3.205, 1.602, 18.238], [8.886, 7.19, 12.204], [8.428, 1.677, 16.312]]}, "run_times": ["melt and quench of 2 cells with the learned potential PET-MAD, 64 runs (160 atoms): 2,176 to 5,678 s each on 4 vCPUs (AMD EPYC, Intel Xeon).", "r²SCAN relaxation in VASP, 126 runs (160 atoms): 1,190 to 7,216 s each on 16 vCPUs (AMD EPYC, Intel Xeon).", "HSE06 single point in VASP, 4 runs (160 atoms): 1,273 to 1,780 s each on 16 vCPUs (AMD EPYC, Intel Xeon)."]}